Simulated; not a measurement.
{"formula": "C16H12FIO3S", "space_group": "P-1", "property": "Bader charges", "method": {"name": "r²SCAN+rVV10, with Bader's analysis of the density", "program": "our DFT code", "known_error": "In our tests on over 100 crystals, our DFT code's and VASP's mean charges of an element differed by 0.01 e in the median, and by about 0.3 e at most, in perchlorates, where our DFT code's match a calculation with all the electrons."}, "notes": ["Sites are numbered by element in the order of the structure's list, and are given only where an element's atoms differ by 0.05 e or more.", "A Bader charge is not an oxidation state: in a salt it's usually smaller, and in an alloy it also counts how the atoms share the space.", "Our own script averages the atoms' charges, and gives any maximum of the density on a bond between two like atoms of a non-metal or metalloid to those atoms.", "The values leave out spin–orbit coupling.", "The remaining notes are on the crystal's structure and ground state.", "In a crystal of molecules, the gap in r²SCAN+rVV10 was typically 35 to 45% narrower than by G₀W₀ in our tests."], "structure": {"cell": {"a": 7.34, "b": 10.11, "c": 10.274, "alpha": 80.76, "beta": 77.36, "gamma": 83.62}, "sites": [["C", "2i", 0.0125, 0.168, 0.0385], ["C", "2i", 0.0543, 0.8736, 0.8165], ["C", "2i", 0.1079, 0.8058, 0.7072], ["C", "2i", 0.1591, 0.0235, 0.6433], ["C", "2i", 0.1799, 0.9014, 0.5925], ["C", "2i", 0.1892, 0.2704, 0.6331], ["C", "2i", 0.2119, 0.1452, 0.5695], ["C", "2i", 0.2612, 0.8971, 0.4567], ["C", "2i", 0.2711, 0.477, 0.8845], ["C", "2i", 0.2863, 0.5482, 0.7556], ["C", "2i", 0.293, 0.1393, 0.4344], ["C", "2i", 0.3173, 0.0177, 0.3819], ["C", "2i", 0.3888, 0.53, 0.3025], ["C", "2i", 0.4087, 0.6024, 0.1742], ["C", "2i", 0.4251, 0.3993, 0.9205], ["C", "2i", 0.4555, 0.5458, 0.6622], ["H", "2i", 0.0219, 0.276, 0.0167], ["H", "2i", 0.0519, 0.2812, 0.6997], ["H", "2i", 0.0843, 0.8603, 0.0173], ["H", "2i", 0.15, 0.118, 0.0025], ["H", "2i", 0.1403, 0.4808, 0.957], ["H", "2i", 0.2031, 0.3592, 0.5575], ["H", "2i", 0.2548, 0.5346, 0.3721], ["H", "2i", 0.2943, 0.267, 0.6949], ["H", "2i", 0.2788, 0.8046, 0.4134], ["H", "2i", 0.3372, 0.2306, 0.3696], ["H", "2i", 0.4163, 0.3418, 0.0199], ["H", "2i", 0.4645, 0.6017, 0.5619], ["O", "2i", 0.0749, 0.404, 0.1905], ["O", "2i", 0.0809, 0.0062, 0.7783], ["O", "2i", 0.0928, 0.6205, 0.5688], ["S", "2i", 0.0852, 0.6369, 0.707], ["I", "2i", 0.4528, 0.0195, 0.1784], ["F", "2i", 0.2592, 0.6774, 0.1398]], "relaxed_in": "r²SCAN+rVV10", "starting_structure": "a measured one from the Crystallography Open Database"}, "values": {"mean_charges_e": {"C": 0.06, "H": 0.08, "O": -1.31, "S": 2.7, "I": 0.08, "F": -0.69}, "charges_of_unlike_sites_e": {"C1": 0.01, "C2": 0.5, "C3": -0.19, "C4": 0.43, "C5": 0.02, "C6": -0.01, "C7": 0.06, "C8": 0.04, "C9": 0.0, "C10": -0.21, "C11": 0.01, "C12": -0.26, "C13": 0.01, "C14": 0.49, "C15": 0.02, "C16": -0.02, "H1": 0.07, "H2": 0.05, "H3": 0.08, "H4": 0.06, "H5": 0.1, "H6": 0.05, "H7": 0.13, "H8": 0.03, "H9": 0.09, "H10": 0.07, "H11": 0.11, "H12": 0.08, "O1": -1.38, "O2": -1.16, "O3": -1.38}, "mean_basin_volumes_Å3": {"C": 10.3, "H": 6.5, "O": 16.6, "S": 6.8, "I": 46.6, "F": 16.9}}, "ground_state": {"method": "r²SCAN+rVV10", "program": "our DFT code", "energy_above_hull_meV_per_atom": 250, "magnetic_order": "none"}, "run_times": {"this_property": ["Our DFT code, r²SCAN+rVV10 single point with Bader charges (68 atoms, 60 k-points): 61 s on 16 vCPUs (Intel Xeon)."]}}